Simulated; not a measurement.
{"material": "amorphous SiO₂/largely crystalline HfO₂ with an oxide layer of 50% La and 50% Sr", "family": "dipole layers between amorphous silica and largely crystalline hafnia", "design": {"dopant": "La", "codopant": "Sr", "share": 50}, "added_cations_1e14_per_cm2": {"La": 3.63, "Sr": 3.63}, "method": "Learned potentials made this structure. NEP89 quenched the two films, and PET-MAD relaxed them, and then, with every mass set to 25 u, melted the middle of the stack at 5000 K, held it at 3200 K for 4.5 ps, cooled it to 1400 K in 9 ps and then to 100 K, and relaxed it. r²SCAN at 500 eV (PAW, Γ point, dipole correction) then relaxed it for up to 12 steps, towards 0.12 eV/Å. Atoms tagged 0 stayed where the potentials put them, and those tagged 2 moved as one body. The undoped stacks' and crystalline oxides' values were calculated beforehand in the DFT code, with the same PAW files. A threshold shift is the vacuum step of a blank, which is the same stack with a layer of HfO₂, less this stack's.", "check_against_measurements": "This method missed its check: for six elements, differences between mean shifts were 0.32 V off, where 0.25 was allowed and predicting no change gives 0.44. That supports a large change's direction, and not its size. The other quantities are unchecked. Measured with Sr alone, in other stacks: the most negative of five caps of unknown dose (Kirsch et al., Applied Physics Letters, 2008), whose shifts were 0.25 to 0.6 V in size (Sivasubramani et al., VLSI Symposium 2007).", "limits": "There is no silicon channel, gate metal or fixed charge, and the layer was put at the interface by hand. The potentials have no explicit long-range electrostatics. PET-MAD's energies favour large dipoles more than r²SCAN's do, so it probably exaggerates differences between layers. The slab's free faces can set its gap. The melt's height is fixed by an assumed volume for each oxide, which the added thickness mostly repeats.", "note": "This is one small glass. Its step scatters from glass to glass by 0.6 to 1.2 V, depending on the layer, so only the mean of many is a prediction. A state's shares are as the DFT code divides it among the atoms, and another division would give other shares.", "zero_of_the_shifts": "The blank only adds HfO₂ to HfO₂, which should shift nothing, yet its vacuum step lies 0.26 ± 0.05 V from that of the stack with no layer, for an unknown cause. So the zero of these shifts is unsure by about that much, and those from the blank were mostly more negative than the measured ones.", "threshold_shift_of_all_cells_V": {"mean": -0.976, "standard_error": 0.083, "cells": 127, "mean_from_the_stack_with_no_layer": -0.716}, "r2SCAN": {"vacuum_step_hafnia_less_silica_eV": 0.114, "slab_gap_eV": 3.564, "highest_filled_state_shares": {"O": 0.93, "Si": 0.01, "Hf": 0.05, "La": 0.0, "Sr": 0.01}, "lowest_empty_state_shares": {"O": 0.6, "Si": 0.39, "Hf": 0.0, "La": 0.0, "Sr": 0.01}, "threshold_shift_V": -1.381, "largest_force_left_eV_per_angstrom": 0.114, "dopants": {"La": {"effective_coordination_number": 5.61, "oxygen_bond_angstrom": 2.439, "share_of_its_oxygens_on_Si": 0.41, "share_of_its_oxygens_on_Hf": 0.64}, "Sr": {"effective_coordination_number": 5.4, "oxygen_bond_angstrom": 2.501, "share_of_its_oxygens_on_Si": 0.73, "share_of_its_oxygens_on_Hf": 0.41}}, "Si_O_Si_bridges": 39, "oxygens_on_one_Si": 18, "O_O_bonds": 0}, "structure_from_the_learned_potentials": {"cell_angstrom": [10.5, 10.5, 29.0], "elements": "O O Si O O O O O O Si Si O Si Si Si O O O Si O O O Si O O O Si Si O O Si O O O Si O Si O O Si O O O O O Si O Si O Si Si O O Si Si Si O O O O O Si O O O O Si Si O O O O Hf O O Hf Hf O O Hf O O O Hf O O O O O O O O O Hf O O O Hf Hf O O Hf O Hf O O Hf O Hf O Hf O O O Hf O Hf Hf O O O O O Hf Hf O Hf Hf Hf Hf O O O O O O Hf O O O O Hf O O O La Sr O O O O Sr Sr O La La O O O O La Sr", "tags": "011110111000001011111011111000010110111000100010011000110110111011010101211221211111222112112222112221111222212121111222221121121111112211222222111111111111111111", "positions_angstrom": [[4.499, 5.243, 7.874], [2.071, 2.738, 9.49], [4.815, 3.332, 14.95], [8.654, 9.339, 11.616], [3.785, 0.879, 18.003], [5.368, 9.921, 7.704], [6.018, 4.203, 14.31], [9.425, 0.407, 9.654], [10.121, 5.966, 10.326], [0.792, 3.009, 8.525], [7.914, 2.068, 6.25], [8.447, 5.785, 8.384], [2.76, 0.124, 5.51], [0.438, 2.083, 5.74], [8.99, 6.812, 9.512], [2.792, 8.955, 5.097], [1.093, 4.162, 11.552], [0.707, 9.448, 11.166], [10.483, 5.344, 11.815], [7.658, 7.26, 10.216], [4.031, 0.355, 11.904], [0.823, 3.657, 5.355], [4.165, 9.452, 11.058], [5.866, 1.164, 9.678], [9.781, 8.245, 9.282], [7.836, 2.655, 10.39], [0.041, 1.779, 15.731], [3.788, 9.513, 7.898], [1.086, 4.467, 7.806], [6.609, 2.054, 5.245], [2.963, 7.455, 5.927], [5.211, 6.514, 10.125], [4.731, 3.863, 5.62], [5.832, 2.326, 11.968], [4.67, 5.153, 9.483], [4.02, 1.155, 5.092], [2.403, 3.67, 10.768], [3.322, 8.39, 11.902], [5.695, 8.96, 10.856], [8.201, 5.135, 6.927], [9.337, 1.757, 5.497], [6.716, 5.608, 6.358], [8.998, 2.429, 15.825], [8.079, 3.522, 6.954], [2.84, 0.066, 7.129], [6.01, 0.874, 8.12], [5.564, 3.856, 9.829], [5.057, 2.26, 5.778], [9.622, 5.495, 6.156], [9.263, 1.857, 10.394], [6.266, 2.541, 10.436], [3.342, 8.028, 7.404], [1.396, 0.926, 5.05], [5.08, 5.308, 6.345], [4.356, 1.837, 12.462], [6.18, 8.225, 16.556], [7.493, 1.018, 7.441], [0.287, 0.944, 14.374], [3.315, 2.876, 11.799], [1.676, 6.366, 5.944], [3.186, 5.0, 10.186], [6.279, 7.443, 10.994], [10.024, 2.962, 9.47], [4.261, 6.503, 5.547], [3.493, 9.521, 9.517], [9.204, 4.896, 12.63], [0.707, 5.04, 6.294], [9.761, 9.496, 10.452], [0.707, 1.94, 7.322], [0.81, 3.219, 15.841], [5.08, 1.998, 7.391], [9.626, 1.676, 11.936], [9.02, 4.719, 22.411], [1.791, 6.348, 16.918], [2.159, 9.62, 16.162], [3.769, 2.132, 23.517], [7.269, 2.133, 23.519], [5.375, 6.854, 19.718], [5.518, 6.081, 23.892], [9.23, 0.114, 18.417], [0.258, 9.129, 18.384], [5.686, 4.142, 20.285], [9.075, 4.151, 20.446], [0.221, 2.888, 20.07], [0.265, 8.856, 22.135], [9.021, 3.277, 23.941], [3.768, 8.855, 22.132], [6.538, 6.966, 12.476], [2.07, 9.539, 20.338], [3.772, 6.133, 21.933], [10.026, 8.825, 14.051], [6.09, 1.802, 19.047], [7.263, 8.854, 22.134], [9.013, 9.968, 22.418], [7.266, 6.135, 21.933], [9.014, 0.833, 23.891], [5.494, 9.32, 20.363], [0.145, 8.08, 20.07], [5.516, 9.971, 22.421], [7.273, 3.605, 22.125], [2.018, 3.274, 23.935], [5.712, 0.914, 17.267], [2.737, 7.37, 14.571], [7.384, 3.161, 19.824], [8.969, 7.107, 19.84], [0.269, 6.136, 21.932], [5.521, 4.721, 22.41], [5.517, 0.836, 23.898], [0.265, 7.378, 23.521], [0.246, 4.111, 18.364], [3.767, 7.379, 23.521], [1.907, 6.928, 19.767], [9.012, 8.523, 23.946], [7.622, 0.213, 17.418], [2.027, 10.397, 18.182], [5.372, 9.611, 16.36], [3.009, 7.88, 16.508], [0.267, 2.132, 23.515], [2.016, 6.079, 23.888], [3.771, 3.603, 22.123], [2.017, 0.832, 23.888], [0.264, 0.884, 21.932], [9.091, 1.852, 19.359], [7.078, 7.903, 19.949], [7.263, 7.379, 23.522], [9.54, 5.506, 15.583], [1.903, 5.252, 18.638], [2.016, 9.966, 22.416], [9.238, 0.036, 13.206], [9.362, 4.087, 16.887], [7.667, 0.636, 13.926], [1.532, 1.547, 19.355], [1.9, 4.123, 20.381], [8.978, 9.643, 20.254], [3.774, 0.884, 21.934], [2.016, 8.522, 23.944], [3.808, 8.07, 20.121], [7.733, 4.105, 18.054], [7.264, 0.885, 21.935], [0.269, 3.604, 22.121], [5.514, 8.526, 23.95], [2.02, 4.718, 22.41], [9.017, 6.081, 23.89], [5.519, 3.279, 23.936], [3.592, 4.397, 15.027], [8.622, 7.053, 13.858], [4.96, 6.404, 14.094], [4.909, 7.11, 16.538], [0.23, 0.873, 17.095], [3.366, 8.716, 18.322], [0.787, 6.496, 12.614], [7.916, 2.998, 13.544], [5.614, 5.202, 17.859], [5.38, 2.643, 16.309], [1.719, 9.268, 13.68], [1.457, 5.22, 14.791], [4.319, 2.005, 14.044], [3.505, 4.298, 18.261], [7.003, 7.676, 15.288], [7.001, 8.055, 17.96], [3.85, 2.492, 19.774], [1.806, 7.494, 10.28]]}, "structure_after_r2SCAN": {"cell_angstrom": [10.5, 10.5, 29.0], "elements": "O O Si O O O O O O Si Si O Si Si Si O O O Si O O O Si O O O Si Si O O Si O O O Si O Si O O Si O O O O O Si O Si O Si Si O O Si Si Si O O O O O Si O O O O Si Si O O O O Hf O O Hf Hf O O Hf O O O Hf O O O O O O O O O Hf O O O Hf Hf O O Hf O Hf O O Hf O Hf O Hf O O O Hf O Hf Hf O O O O O Hf Hf O Hf Hf Hf Hf O O O O O O Hf O O O O Hf O O O La Sr O O O O Sr Sr O La La O O O O La Sr", "tags": "011110111000001011111011111000010110111000100010011000110110111011010101211221211111222112112222112221111222212121111222221121121111112211222222111111111111111111", "positions_angstrom": [[4.499, 5.243, 7.874], [2.051, 2.716, 9.505], [4.587, 3.212, 15.04], [8.478, 9.388, 11.512], [3.352, 0.753, 18.185], [5.368, 9.921, 7.704], [5.834, 4.107, 14.528], [9.406, 0.424, 9.614], [10.006, 5.993, 10.44], [0.792, 3.009, 8.525], [7.914, 2.068, 6.25], [8.447, 5.785, 8.384], [2.76, 0.124, 5.51], [0.438, 2.083, 5.74], [8.889, 6.796, 9.567], [2.792, 8.955, 5.097], [1.006, 4.17, 11.529], [0.567, 9.4, 11.19], [10.393, 5.324, 11.906], [7.538, 7.154, 10.285], [3.984, 0.407, 11.807], [0.823, 3.657, 5.355], [4.088, 9.45, 11.084], [5.836, 1.166, 9.674], [9.644, 8.231, 9.282], [7.792, 2.67, 10.324], [-0.33, 1.674, 15.84], [3.788, 9.513, 7.898], [1.086, 4.467, 7.806], [6.609, 2.054, 5.245], [2.963, 7.455, 5.927], [5.086, 6.515, 10.152], [4.731, 3.863, 5.62], [5.77, 2.375, 11.963], [4.601, 5.146, 9.486], [4.02, 1.155, 5.092], [2.334, 3.668, 10.785], [3.199, 8.445, 11.951], [5.612, 8.913, 10.945], [8.201, 5.135, 6.927], [9.337, 1.757, 5.497], [6.716, 5.608, 6.358], [8.622, 2.306, 15.927], [8.079, 3.522, 6.954], [2.84, 0.066, 7.129], [6.01, 0.874, 8.12], [5.513, 3.863, 9.825], [5.057, 2.26, 5.778], [9.622, 5.495, 6.156], [9.216, 1.861, 10.378], [6.224, 2.551, 10.428], [3.342, 8.028, 7.404], [1.396, 0.926, 5.05], [5.08, 5.308, 6.345], [4.3, 1.844, 12.448], [5.846, 8.105, 16.696], [7.493, 1.018, 7.441], [-0.05, 0.863, 14.47], [3.249, 2.918, 11.845], [1.676, 6.366, 5.944], [3.108, 4.984, 10.164], [6.162, 7.385, 11.064], [10.014, 2.959, 9.465], [4.261, 6.503, 5.547], [3.472, 9.496, 9.514], [9.134, 4.834, 12.735], [0.707, 5.04, 6.294], [9.651, 9.5, 10.425], [0.707, 1.94, 7.322], [0.44, 3.112, 15.979], [5.08, 1.998, 7.391], [9.503, 1.652, 11.935], [8.566, 4.695, 22.546], [1.554, 6.324, 17.028], [1.819, 9.556, 16.241], [3.314, 2.108, 23.652], [6.814, 2.109, 23.654], [4.918, 6.79, 19.868], [5.063, 6.058, 24.026], [8.787, 0.034, 18.532], [-0.187, 9.047, 18.517], [5.255, 4.07, 20.409], [8.624, 4.071, 20.582], [-0.219, 2.841, 20.202], [-0.19, 8.832, 22.27], [8.567, 3.253, 24.076], [3.314, 8.831, 22.267], [6.354, 6.847, 12.544], [1.608, 9.487, 20.478], [3.318, 6.109, 22.068], [9.718, 8.742, 14.012], [5.646, 1.714, 19.189], [6.808, 8.83, 22.268], [8.558, 9.944, 22.553], [6.812, 6.111, 22.068], [8.559, 0.809, 24.026], [5.047, 9.258, 20.5], [-0.294, 8.042, 20.229], [5.062, 9.948, 22.556], [6.818, 3.581, 22.26], [1.563, 3.251, 24.069], [5.254, 0.782, 17.45], [2.525, 7.315, 14.672], [6.95, 3.073, 19.965], [8.524, 7.081, 20.045], [-0.186, 6.112, 22.066], [5.066, 4.697, 22.545], [5.063, 0.812, 24.032], [-0.189, 7.354, 23.656], [-0.183, 4.085, 18.481], [3.312, 7.355, 23.656], [1.454, 6.862, 19.934], [8.558, 8.499, 24.08], [7.161, 0.067, 17.554], [1.572, 10.31, 18.313], [4.888, 9.422, 16.553], [2.789, 7.88, 16.609], [-0.188, 2.108, 23.65], [1.562, 6.056, 24.022], [3.316, 3.58, 22.258], [1.562, 0.809, 24.023], [-0.19, 0.86, 22.067], [8.669, 1.806, 19.421], [6.62, 7.841, 20.119], [6.809, 7.355, 23.657], [9.176, 5.387, 15.719], [1.47, 5.217, 18.761], [1.562, 9.943, 22.551], [8.999, 0.002, 13.167], [8.943, 3.963, 17.014], [7.412, 0.618, 13.812], [1.073, 1.484, 19.467], [1.45, 4.079, 20.509], [8.55, 9.632, 20.39], [3.32, 0.86, 22.069], [1.562, 8.498, 24.079], [3.353, 7.992, 20.288], [7.312, 3.994, 18.174], [6.81, 0.861, 22.07], [-0.186, 3.581, 22.256], [5.059, 8.502, 24.085], [1.566, 4.695, 22.545], [8.562, 6.058, 24.024], [5.065, 3.255, 24.071], [3.329, 4.244, 15.023], [8.362, 6.948, 14.046], [4.723, 6.301, 14.179], [4.634, 6.936, 16.624], [-0.18, 0.754, 17.197], [2.899, 8.602, 18.482], [0.708, 6.438, 12.739], [7.747, 2.985, 13.629], [5.195, 5.097, 18.039], [4.969, 2.479, 16.433], [1.46, 9.139, 13.769], [1.212, 5.127, 14.982], [4.238, 1.919, 14.034], [3.056, 4.234, 18.394], [6.71, 7.691, 15.402], [6.624, 7.923, 18.115], [3.391, 2.44, 19.909], [1.722, 7.461, 10.379]]}, "run_times": ["melt and quench of 2 cells with the learned potential PET-MAD, 64 runs (162 atoms): 2,197 to 5,242 s each on 4 vCPUs (AMD EPYC, Intel Xeon).", "r²SCAN relaxation, 128 runs (162 atoms): 117 to 1,333 s each on 16 vCPUs (AMD EPYC, Intel Xeon).", "HSE06 single point, 4 runs (162 atoms): 443 to 691 s each on 16 vCPUs (AMD EPYC)."]}